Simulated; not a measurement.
{"formula": "HfCoPdAl", "space_group": "F-43m", "property": "altermagnetism and spin splitting", "method": {"name": "r²SCAN", "program": "dft", "known_error": "Its classing of a given order agreed with a second analysis for all 137 antiferromagnets in our tests, so it is as sure as the calculated order and structure."}, "notes": ["The values leave out spin–orbit coupling.", "The remaining notes are on the crystal's structure and ground state.", "r²SCAN puts the magnetic metals Cr, Fe and Co too low in energy beside many of their compounds, so one that has been made can seem unstable, most of all where that element is among its competing phases.", "r²SCAN can give a metal moments that are too large, or that the real one lacks, and can choose the wrong order."], "caution": "The crystal's structure or ground state is in some doubt; see the notes after the results.", "structure": {"cell": {"a": 6.246}, "sites": [["Hf", "4a", 0, 0, 0], ["Co", "4c", 0.25, 0.25, 0.25], ["Pd", "4d", 0.75, 0.75, 0.75], ["Al", "4b", 0.5, 0.5, 0.5]], "relaxed_in": "r²SCAN", "starting_structure": "a calculated one from the Open Quantum Materials Database"}, "values": {"is_altermagnet": false, "largest_spin_moment_within_a_sphere_μB": 1.59}, "ground_state": {"method": "r²SCAN", "program": "dft", "energy_above_hull_meV_per_atom": 33, "magnetic_order": "antiferromagnetic"}, "notes_on_the_results": {"notes": ["In the calculated order, spins are opposed in 2/3 of the Co–Co pairs at 4.42 Å and in 1/3 at 6.25 Å. The real crystal's pattern can be another.", "It isn't an altermagnet, since a translation takes one spin's atoms to the other's, which makes the two spins' bands the same at every k-point. None of the orders that were searched is one.", "The remaining notes are on the crystal's structure and ground state.", "In its magnetic order, a distortion strains the crystal by up to 1.7%, which is averaged out in the structure that is given."]}}